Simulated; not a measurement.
{"formula": "Sr6FeRu2O12", "space_group": "C2/m", "property": "magnetic ground state among collinear orders", "method": {"name": "r²SCAN+U (U = 2.5 eV on Fe)", "program": "dft", "known_error": "On oxides and halides with a U in our tests, it told rightly whether a magnet has a net moment or is an antiferromagnet in 158 of 184, missed measured ordered moments by 0.3 μB on average, and gave an order to 10 of 11 that really have none. Its competing phases and elements may have used one too. Put on one zero, their energies agreed within 0.13 meV per atom in nine of ten, but about one magnetic run in fifty ended in another state."}, "notes": ["The moments are spins alone, and a site's is that within a sphere whose radius is about 0.4 of its atom's shortest bond. That holds only a third to three quarters of a 4d or 5d ion's spin.", "A label such as O1 counts that element's sites, in the structure's order."], "caution": "Some of these results are doubtful; see the notes after them.", "structure": {"cell": {"a": 16.671, "b": 5.555, "c": 6.84, "beta": 113.97}, "sites": [["Sr", "4i", 0.1157, 0, 0.7113], ["Sr", "4i", 0.2109, 0, 0.2867], ["Sr", "4i", 0.4521, 0, 0.7142], ["Fe", "2a", 0, 0, 0], ["Ru", "4i", 0.3337, 0, 0.0005], ["O", "4e", 0.25, 0.25, 0], ["O", "4i", 0.0546, 0, 0.3237], ["O", "4i", 0.2801, 0, 0.6816], ["O", "4i", 0.3857, 0, 0.3179], ["O", "8j", 0.0841, 0.254, -0.0003]], "relaxed_in": "r²SCAN+U (U = 2.5 eV on Fe)", "starting_structure": "a guess, made by putting other elements into another crystal's structure, and relaxing or resizing it with learned potentials"}, "values": {"magnetic_order": "ferromagnetic", "kind_of_order_is_decided_in_this_method": false, "net_moment_μB_per_formula_unit": 10.0, "magnetisation_T": 0.4, "site_moments_μB": {"Fe": 3.91, "Ru": 1.38, "O1": 0.2, "O2": 0.15, "O3": 0.12, "O4": 0.12, "O5": 0.17}, "spin_polarisation_at_fermi_level_percent": -100, "whole_band_gap_of_the_insulating_spin_eV": 2.44, "list_of_orders": [{"order": "parallel spins", "energy_meV_per_magnetic_atom": 0}, {"order": "spins opposed in none of the Fe–Ru pairs at 3.93 Å, none of the Ru–Ru pairs at 3.93 Å and all at 6.84 Å", "energy_meV_per_magnetic_atom": 3.5}, {"order": "spins opposed in 1/4 of the Fe–Ru pairs at 3.93 Å, 1/4 of the Ru–Ru pairs at 3.93 Å and 3/10 at 6.84 Å", "energy_meV_per_magnetic_atom": 14.7}, {"order": "spins opposed in all of the Fe–Ru pairs at 3.93 Å, all of the Ru–Ru pairs at 3.93 Å and 3/5 at 6.84 Å", "energy_meV_per_magnetic_atom": 83}]}, "ground_state": {"method": "r²SCAN+U", "program": "dft", "energy_above_hull_meV_per_atom": 0}, "notes_on_the_results": {"notes": ["By their coarse meshes of k-points, the list's energies can be several meV off.", "The polarisation is averaged over about 0.1 eV, and is negative since it favours the minority spin.", "The magnetic order is undecided, since the lowest states are too close to rank with confidence. One of them has opposed spins and no net moment, and the values are for another. The pairs that O bridges at over 140° are Fe–O–Ru at 3.93 Å (180°); and Ru–O–Ru at 3.93 Å (180°).", "This is the lowest state found from 15 collinear starts. The list's distances and energies, per Fe or Ru atom, are from rougher runs with fewer k-points, on the structure relaxed from parallel spins. With the two compared states relaxed and with the full k-points, the best other state lies 2.2 meV per Fe or Ru atom higher. The list leaves out further states, from +25 up.", "The electrons with a U may settle in several states, and this is the lowest that a search found in this cell.", "It is a half-metal, with its gap in the majority spin.", "The crystal comes out as a metal with its U, which suits insulators: a U favours moments, and an order of charges or orbitals that would open a gap can be missed.", "The ground state leaves out spin–orbit coupling, which is strong on Ru, and can change or remove the moments, and with them the order and any gap."]}}